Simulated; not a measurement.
{"formula": "InAsS3", "space_group": "Cmc2_1", "property": "refractive index and optical absorption", "method": {"name": "r²SCAN+rVV10 by independent particles, moved to HSE06's gap, without excitons, local fields, phonons or spin–orbit coupling", "program": "dft", "known_error": "In our tests on 54 crystals with direct gaps over 1.2 eV, it missed the refractive index measured below the gap by 3% on average, while Abbe numbers were about a quarter too high, and absorption near the edge was often only half the measured."}, "notes": ["Local fields would lower the index and the absorption most for light polarised perpendicular to its layers. In our tests on four layered semiconductors, that index less the one within the layers was 0.2 to 0.6 too high, so a large birefringence may be half the real one, and a small one many times too small or of the wrong sign.", "The onsets share the error of HSE06's gap. In our tests on 150 semiconductors to which it gave 1 to 4 eV, HSE06 missed the measured gap by 0.3 eV on average, and was up to about 1 eV too narrow in ionic ones.", "Coordinates of k are in the reciprocal axes of the conventional cell.", "The remaining notes are on the crystal's structure and ground state.", "The gap in r²SCAN+rVV10 is typically 20 to 30% too narrow, by our tests."], "caution": "Some of these results are doubtful; see the notes after them.", "structure": {"cell": {"a": 3.691, "b": 18.712, "c": 6.313}, "sites": [["In", "4a", 0, 0.164, 0], ["As", "4a", 0, 0.3546, 0.0009], ["S", "4a", 0, 0.0803, 0.3419], ["S", "4a", 0, 0.2505, 0.65], ["S", "4a", 0, 0.4136, 0.3225]], "relaxed_in": "r²SCAN+rVV10", "starting_structure": "a calculated one from the Alexandria database"}, "values": {"refractive_index_at_long_wavelengths": 3.14, "electronic_permittivity": 9.84, "refractive_index_at_589_nm": 3.77, "refractive_index_at_589_nm_by_polarisation": {"along a": 4.0, "along b": 3.68, "along c": 3.64}, "birefringence_at_long_wavelengths": 0.281, "birefringence_at_589_nm": 0.363, "abbe_number": null, "onset_of_direct_absorption_at_1_per_μm_eV": 2.12, "onset_above_band_gap_eV": 0.62, "onset_of_direct_absorption_at_10_per_μm_eV": 2.42, "direct_absorption_at_589_nm_per_μm": 0.65, "efficiency_of_an_ideal_solar_cell_0.5_μm_thick_by_direct_absorption_percent": 12.9}, "ground_state": {"method": "r²SCAN+rVV10", "program": "dft", "energy_above_hull_meV_per_atom": 40, "magnetic_order": "none"}, "notes_on_the_results": {"notes": ["Every transition is moved up by 0.42 eV, which makes the least direct gap 2.09 eV, as in HSE06. The band gap in HSE06 is 1.50 eV, and without phonons nothing is absorbed between the two.", "The transition across r²SCAN+rVV10's least direct gap, at a point near k = (0, 0, 0.25), is weak: its Kane energy 2|p|²/m is 0.29 eV, as a mean over polarisations (0.00 along a, 0.00 along b and 0.88 along c). The first transition at that point whose mean Kane energy is 1 eV or more lies 1.01 eV higher.", "Some polarisation reaches 1 per μm at 2.09 eV, and at 2.26 eV all of them do, a spread of 0.17 eV. By axis, it is first reached at 2.26 eV along a, 2.13 eV along b and 2.09 eV along c.", "Up to 9 eV, the mean ε₂, smoothed, has peaks of 16 at 4.2 eV and 7.9 at 6.9 eV.", "Light of 589 nm lies above the direct gap, so the index there is the real part of a complex one, which we haven't tested and which can change fast with the wavelength. The mean index rises by 0.6423 from 656 to 486 nm, for an Abbe number of 4.3, which doesn't count, since the crystal absorbs at or near those wavelengths.", "Sunlight (AM1.5G) offers 29.1 mA/cm² above the band gap of 1.50 eV, of which a film 500 nm thick on a mirror, with no reflection at its front, absorbs 11.9. With only the radiative loss of a perfect absorber with that gap, a film's efficiency would be 12.9%. That counts only direct absorption. With so indirect a gap a real film also absorbs with a phonon's help, as silicon does, and could be far more efficient."]}, "run_times": {"this_property": ["HSE06 single point with band energies (10 atoms, 100 k-points, bands at 2 k-points): 80 s on 16 vCPUs (AMD EPYC).", "r²SCAN+rVV10 single point with independent-particle optics, 2 runs (10 atoms, 135 k-points): 14 s (1 k-point for the optics, 18 empty bands) and 3.0 min (42 empty bands) on 4 vCPUs (AMD EPYC).", "Together these used 34 vCPU-minutes."]}}